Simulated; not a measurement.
{"formula": "CaZn2P2", "space_group": "P-3m1", "property": "surface energy and band edges", "of": {"face": "(1 0 -1 2)", "termination": "half a plane of Ca, with Zn at 0.16 Å beneath it as cut"}, "method": {"name": "r²SCAN on a slab, with HSE06 for the band edges that are marked so", "program": "dft", "known_error": "In our tests on ten faces, ionisation energies were on average 0.4 eV off in HSE06 and 0.8 in r²SCAN, and up to 1.1 and 1.7 too low (MgO), and seven faces' affinities 0.3 and 0.4 eV off on average, and up to 0.9 and 1.2; the surface energy is untested."}, "notes": ["The cut leaves half of one plane on each side, and a face that ends in a whole plane can have very different values.", "The slab is bare and stoichiometric. A learned potential (PET-OMat) chose its cut and starting positions, from which r²SCAN relaxed it, with its middle held. A reconstruction may have been missed.", "The remaining notes are on the crystal's structure and ground state.", "The gap in r²SCAN is typically 20 to 30% too narrow, by our tests."], "structure": {"cell": {"a": 4.013, "c": 6.812}, "sites": [["Ca", "1a", 0, 0, 0], ["Zn", "2d", "1/3", "2/3", 0.3668], ["P", "2d", "1/3", "2/3", 0.7367]], "relaxed_in": "r²SCAN", "starting_structure": "a measured one from the Crystallography Open Database", "slab": {"atoms": 90, "thickness_A": 21.9, "surface_cell": {"a": 8.03, "b": 9.73, "gamma": 90.0}}}, "values": {"surface_energy_J_per_m2": 0.84, "ionisation_energy_eV": 3.41, "electron_affinity_eV": 2.29, "ionisation_energy_hse06_eV": 3.61, "electron_affinity_hse06_eV": 2.08, "gap_at_face_eV": 1.12, "tensile_surface_stress_averaged_over_directions_N_per_m": 0.2, "outer_atoms_move_out_from_slab_middle_A": {"Ca": -0.13}}, "measured": ["Measured on Ca(ZnP)2 (P-3m1): ionisation energy 5 eV (powder, photoelectron yield spectroscopy)."], "ground_state": {"method": "r²SCAN", "program": "dft", "energy_above_hull_meV_per_atom": 0, "magnetic_order": "none"}, "notes_on_the_results": {"notes": ["The cut breaks 12.8 Ca–P (2.93 Å) and 5.1 Zn–P (2.42 Å) bonds per nm², besides 2.6 Zn–Zn (2.94 Å) contacts, for the two new faces together.", "Another cut of this face gives 0.76 J/m²."]}, "run_times": {"this_property": ["The learned potential PET-OMat, first guess at the structure, which DFT may not use (5 atoms): 9 s on 4 vCPUs (AMD EPYC).", "The learned potential PET-OMat, screening and relaxations of candidate slabs, 3 runs (at most 128 atoms): from 32 s (1 face) to 2.7 min (12 faces) on 16 vCPUs, summing to 3.9 min.", "r²SCAN relaxation in a fixed cell, 3 runs (16 k-points, cell with vacuum): from 6 s (15 atoms, 2 steps) to 43 s (25 atoms, 5 steps) on 4 vCPUs, summing to 56 s.", "r²SCAN relaxation in a fixed cell, 5 runs (cell with vacuum): from 13 s (35 atoms, 16 k-points, 3 steps) to 75 s (90 atoms, 4 k-points, 5 steps) on 16 vCPUs (AMD EPYC), summing to 2.7 min.", "r²SCAN single point, 10 runs: from 3 s (10 atoms, 25 k-points, cell with vacuum) to 26 s (30 atoms, 6 k-points, cell with vacuum) on 4 vCPUs, summing to 1.8 min.", "r²SCAN single point, 6 runs (cell with vacuum): from 11 s (30 atoms, 15 k-points) to 53 s (90 atoms, 9 k-points) on 16 vCPUs (AMD EPYC), summing to 2.4 min.", "r²SCAN single point with band energies, 3 runs: from 5 s (5 atoms, 196 k-points, bands at 1 k-point) to 11 s (15 atoms, 25 k-points, bands at 16 k-points, cell with vacuum) on 4 vCPUs (AMD EPYC), summing to 22 s.", "r²SCAN single point with band energies, 3 runs (cell with vacuum): from 38 s (35 atoms, 15 k-points, bands at 32 k-points) to 1.9 min (90 atoms, 9 k-points, bands at 17 k-points) on 16 vCPUs (AMD EPYC), summing to 3.4 min.", "HSE06 single point with band energies (5 atoms, 196 k-points, bands at 2 k-points): 14 s on 16 vCPUs (AMD EPYC).", "HSE06 single point, 3 runs (cell with vacuum): from 16 s (10 atoms, 9 k-points) to 4.5 min (25 atoms, 9 k-points) on 16 vCPUs (AMD EPYC), summing to 8.7 min.", "HSE06 single point (60 atoms, 4 k-points, cell with vacuum): 27 min on 32 vCPUs (AMD EPYC).", "Together these used 20 vCPU-hours.", "These runs were for 4 cuts of its faces together."]}}